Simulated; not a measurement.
{"series": "Responses to fields and strains: AlN with n Ca on cation sites and n Si on cation sites, in a cell of 48 formula units, as a film at -3% strain", "what_changes": "the number n", "about": "These values are gathered from the members' own records, and the series may have further members that aren't given here. A pair of members is compared in the methods that have both. The methods disagree on it if two put it in opposite orders, each by more than any stated margin, and it's otherwise too close to tell if one is within that margin. Signs are counted likewise. A percentage is null where the mean size is within the margin. Agreement between methods doesn't show that they're right.", "quantities": [{"quantity": "the wurtzite phase's static permittivity along c", "methods_and_checks": ["DFT, for one domain at 0 K, from structures that the learned potential PET-MAD proposed. Each functional has its own relaxations. Against measurements, the static permittivity of stress-free cells in r²SCAN+rVV10 had errors of −35 to +15% (9 values) in AlN and its alloys."], "members": [{"member": "n = 0 (Al48N48)", "r²SCAN+rVV10": 8.66, "r²SCAN": 8.69, "PBEsol": 9.24, "LDA": 9.0}, {"member": "n = 4 (Al40Ca4Si4N48)", "r²SCAN+rVV10": 9.57, "r²SCAN": 9.59, "PBEsol": 10.23, "LDA": 10.0}, {"member": "n = 8 (Al32Ca8Si8N48)", "r²SCAN+rVV10": 10.85, "r²SCAN": 11.64, "PBEsol": 11.34, "LDA": 10.87}], "agreement": {"margin": 0.05, "all methods": {"on_each_member's_sign": {"agree": 3, "disagree": 0}, "on_each_pair's_order": {"agree": 3, "disagree": 0}}, "r²SCAN against r²SCAN+rVV10": {"on_each_member's_sign": {"agree": 3, "disagree": 0}, "on_each_pair's_order": {"agree": 3, "disagree": 0}, "mean_difference": 0.28, "mean_absolute_difference_as_percent_of_the_mean_size": 2.9, "mean_absolute_difference_in_changes_between_members_as_percent_of_their_mean_size": 35.2}, "PBEsol against r²SCAN+rVV10": {"on_each_member's_sign": {"agree": 3, "disagree": 0}, "on_each_pair's_order": {"agree": 3, "disagree": 0}, "mean_difference": 0.577, "mean_absolute_difference_as_percent_of_the_mean_size": 5.9, "mean_absolute_difference_in_changes_between_members_as_percent_of_their_mean_size": 7.8}, "LDA against r²SCAN+rVV10": {"on_each_member's_sign": {"agree": 3, "disagree": 0}, "on_each_pair's_order": {"agree": 3, "disagree": 0}, "mean_difference": 0.263, "mean_absolute_difference_as_percent_of_the_mean_size": 2.7, "mean_absolute_difference_in_changes_between_members_as_percent_of_their_mean_size": 18.7}}}, {"quantity": "the wurtzite phase's e33, in C/m²", "methods_and_checks": ["DFT, for one domain at 0 K, from structures that the learned potential PET-MAD proposed. Each functional has its own relaxations. Against measurements, the constants e of stress-free cells in r²SCAN+rVV10 had errors of −13 to +24% (14 values) in AlN and its alloys."], "members": [{"member": "n = 0 (Al48N48)", "r²SCAN+rVV10": 1.03, "r²SCAN": 0.98, "PBEsol": 1.08, "LDA": 1.14}, {"member": "n = 4 (Al40Ca4Si4N48)", "r²SCAN+rVV10": 0.95, "r²SCAN": 0.9, "PBEsol": 1.01, "LDA": 1.09}, {"member": "n = 8 (Al32Ca8Si8N48)", "r²SCAN+rVV10": 0.47, "r²SCAN": 0.13, "PBEsol": 0.63, "LDA": 0.78}], "agreement": {"margin": 0.015, "all methods": {"on_each_member's_sign": {"agree": 3, "disagree": 0}, "on_each_pair's_order": {"agree": 3, "disagree": 0}}, "r²SCAN against r²SCAN+rVV10": {"on_each_member's_sign": {"agree": 3, "disagree": 0}, "on_each_pair's_order": {"agree": 3, "disagree": 0}, "mean_difference": -0.147, "mean_absolute_difference_as_percent_of_the_mean_size": 18.0, "mean_absolute_difference_in_changes_between_members_as_percent_of_their_mean_size": 51.8}, "PBEsol against r²SCAN+rVV10": {"on_each_member's_sign": {"agree": 3, "disagree": 0}, "on_each_pair's_order": {"agree": 3, "disagree": 0}, "mean_difference": 0.09, "mean_absolute_difference_as_percent_of_the_mean_size": 11.0, "mean_absolute_difference_in_changes_between_members_as_percent_of_their_mean_size": 19.6}, "LDA against r²SCAN+rVV10": {"on_each_member's_sign": {"agree": 3, "disagree": 0}, "on_each_pair's_order": {"agree": 3, "disagree": 0}, "mean_difference": 0.187, "mean_absolute_difference_as_percent_of_the_mean_size": 22.9, "mean_absolute_difference_in_changes_between_members_as_percent_of_their_mean_size": 35.7}}}, {"quantity": "the wurtzite phase's d33 with its plane clamped, in pm/V", "methods_and_checks": ["DFT, for one domain at 0 K, from structures that the learned potential PET-MAD proposed. Each functional has its own relaxations. Against measurements, the constants d of stress-free cells in r²SCAN+rVV10 had errors of −22 to +28% (9 values) in AlN and its alloys."], "members": [{"member": "n = 0 (Al48N48)", "r²SCAN+rVV10": 2.17, "r²SCAN": 2.08, "PBEsol": 2.45, "LDA": 2.47}, {"member": "n = 4 (Al40Ca4Si4N48)", "r²SCAN+rVV10": 2.34, "r²SCAN": 2.22, "PBEsol": 2.66, "LDA": 2.72}, {"member": "n = 8 (Al32Ca8Si8N48)", "r²SCAN+rVV10": 1.36, "r²SCAN": 0.4, "PBEsol": 1.92, "LDA": 2.23}], "agreement": {"margin": 0.05, "all methods": {"on_each_member's_sign": {"agree": 3, "disagree": 0}, "on_each_pair's_order": {"agree": 3, "disagree": 0}}, "r²SCAN against r²SCAN+rVV10": {"on_each_member's_sign": {"agree": 3, "disagree": 0}, "on_each_pair's_order": {"agree": 3, "disagree": 0}, "mean_difference": -0.39, "mean_absolute_difference_as_percent_of_the_mean_size": 19.9, "mean_absolute_difference_in_changes_between_members_as_percent_of_their_mean_size": 88.8}, "PBEsol against r²SCAN+rVV10": {"on_each_member's_sign": {"agree": 3, "disagree": 0}, "on_each_pair's_order": {"agree": 3, "disagree": 0}, "mean_difference": 0.387, "mean_absolute_difference_as_percent_of_the_mean_size": 19.8, "mean_absolute_difference_in_changes_between_members_as_percent_of_their_mean_size": 28.6}, "LDA against r²SCAN+rVV10": {"on_each_member's_sign": {"agree": 3, "disagree": 0}, "on_each_pair's_order": {"agree": 3, "disagree": 0}, "mean_difference": 0.517, "mean_absolute_difference_as_percent_of_the_mean_size": 26.4, "mean_absolute_difference_in_changes_between_members_as_percent_of_their_mean_size": 58.2}}}, {"quantity": "the wurtzite phase's thickness coupling kt², in %", "methods_and_checks": ["DFT, for one domain at 0 K, from structures that the learned potential PET-MAD proposed. Each functional has its own relaxations. Against measurements, the coupling of stress-free cells in r²SCAN+rVV10 had errors of −4 to +94% (7 values) in AlN and its alloys."], "members": [{"member": "n = 0 (Al48N48)", "r²SCAN+rVV10": 2.8, "r²SCAN": 2.6, "PBEsol": 3.1, "LDA": 3.4}, {"member": "n = 4 (Al40Ca4Si4N48)", "r²SCAN+rVV10": 2.6, "r²SCAN": 2.3, "PBEsol": 2.9, "LDA": 3.2}, {"member": "n = 8 (Al32Ca8Si8N48)", "r²SCAN+rVV10": 0.7, "r²SCAN": 0.1, "PBEsol": 1.2, "LDA": 1.8}], "agreement": {"margin": 0.15, "all methods": {"on_each_member's_sign": {"agree": 2, "disagree": 0, "too_close_to_tell": 1}, "on_each_pair's_order": {"agree": 3, "disagree": 0}}, "r²SCAN against r²SCAN+rVV10": {"on_each_member's_sign": {"agree": 2, "disagree": 0, "too_close_to_tell": 1}, "on_each_pair's_order": {"agree": 3, "disagree": 0}, "mean_difference": -0.367, "mean_absolute_difference_as_percent_of_the_mean_size": 18.0, "mean_absolute_difference_in_changes_between_members_as_percent_of_their_mean_size": 19.0}, "PBEsol against r²SCAN+rVV10": {"on_each_member's_sign": {"agree": 3, "disagree": 0}, "on_each_pair's_order": {"agree": 3, "disagree": 0}, "mean_difference": 0.367, "mean_absolute_difference_as_percent_of_the_mean_size": 18.0, "mean_absolute_difference_in_changes_between_members_as_percent_of_their_mean_size": 9.5}, "LDA against r²SCAN+rVV10": {"on_each_member's_sign": {"agree": 3, "disagree": 0}, "on_each_pair's_order": {"agree": 3, "disagree": 0}, "mean_difference": 0.767, "mean_absolute_difference_as_percent_of_the_mean_size": 37.7, "mean_absolute_difference_in_changes_between_members_as_percent_of_their_mean_size": 23.8}}}, {"quantity": "the wurtzite phase's C33, in GPa", "methods_and_checks": ["DFT, for one domain at 0 K, from structures that the learned potential PET-MAD proposed. Each functional has its own relaxations. Against measurements, the stiffness of stress-free cells in r²SCAN+rVV10 had errors of −16 to +14% (19 values) in AlN and its alloys."], "members": [{"member": "n = 0 (Al48N48)", "r²SCAN+rVV10": 475.0, "r²SCAN": 473.0, "PBEsol": 441.0, "LDA": 463.0}, {"member": "n = 4 (Al40Ca4Si4N48)", "r²SCAN+rVV10": 408.0, "r²SCAN": 405.0, "PBEsol": 381.0, "LDA": 400.0}, {"member": "n = 8 (Al32Ca8Si8N48)", "r²SCAN+rVV10": 347.0, "r²SCAN": 332.0, "PBEsol": 330.0, "LDA": 350.0}], "agreement": {"margin": 1.5, "all methods": {"on_each_member's_sign": {"agree": 3, "disagree": 0}, "on_each_pair's_order": {"agree": 3, "disagree": 0}}, "r²SCAN against r²SCAN+rVV10": {"on_each_member's_sign": {"agree": 3, "disagree": 0}, "on_each_pair's_order": {"agree": 3, "disagree": 0}, "mean_difference": -6.67, "mean_absolute_difference_as_percent_of_the_mean_size": 1.6, "mean_absolute_difference_in_changes_between_members_as_percent_of_their_mean_size": 10.2}, "PBEsol against r²SCAN+rVV10": {"on_each_member's_sign": {"agree": 3, "disagree": 0}, "on_each_pair's_order": {"agree": 3, "disagree": 0}, "mean_difference": -26.0, "mean_absolute_difference_as_percent_of_the_mean_size": 6.3, "mean_absolute_difference_in_changes_between_members_as_percent_of_their_mean_size": 13.3}, "LDA against r²SCAN+rVV10": {"on_each_member's_sign": {"agree": 3, "disagree": 0}, "on_each_pair's_order": {"agree": 3, "disagree": 0}, "mean_difference": -5.67, "mean_absolute_difference_as_percent_of_the_mean_size": 1.9, "mean_absolute_difference_in_changes_between_members_as_percent_of_their_mean_size": 11.7}}}]}